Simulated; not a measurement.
{"formula": "Ta4GeC2Sb", "space_group": "P-6m2", "property": "electric field gradients and quadrupole couplings", "method": {"name": "r²SCAN", "program": "dft", "known_error": "In our tests on 74 crystals, 83 quadrupole couplings of various elements lay typically 10% from the measured ones, and within 25% four times in five, though small ones can be far off."}, "notes": ["The gradients are for atoms at rest. Vzz is the tensor's principal value of largest size. A coupling is the size of eQVzz/h, for the isotope's tabulated quadrupole moment Q (Stone, IAEA, INDC(NDS)-0833, 2021). A site's number counts its element's sites in the structure's order.", "Spin–orbit coupling is left out, which can move the gradients at and beside Ta and Sb. In our tests it moved some heavy elements' by next to nothing, and Bi's in Bi₂Se₃ by over half."], "caution": "Some of these results are doubtful; see the notes after them.", "structure": {"cell": {"a": 3.32, "c": 12.532}, "sites": [["Ta", "2g", 0, 0, 0.3284], ["Ta", "2h", "1/3", "2/3", 0.1512], ["Ge", "1a", 0, 0, 0], ["C", "2i", "2/3", "1/3", 0.2416], ["Sb", "1d", "1/3", "2/3", 0.5]], "relaxed_in": "r²SCAN", "starting_structure": "a calculated one from the Open Quantum Materials Database"}, "values": {"sites": {"Ta1": {"Vzz_1e21_V_per_m2": 6.09, "asymmetry": 0.0, "isotope": "181Ta", "quadrupole_coupling_size_MHz": 466, "highest_NQR_line_MHz": 99.9}, "Ta2": {"Vzz_1e21_V_per_m2": -2.63, "asymmetry": 0.0, "isotope": "181Ta", "quadrupole_coupling_size_MHz": 201, "highest_NQR_line_MHz": 43.1}, "Ge": {"Vzz_1e21_V_per_m2": -10.3, "asymmetry": 0.0, "isotope": "73Ge", "quadrupole_coupling_size_MHz": 48.8, "highest_NQR_line_MHz": 8.13}, "C": {"Vzz_1e21_V_per_m2": -0.01}, "Sb": {"Vzz_1e21_V_per_m2": -9.16, "asymmetry": 0.0, "Vzz_axis": "along c", "isotope": "121Sb", "quadrupole_coupling_size_MHz": 120, "highest_NQR_line_MHz": 36.1}}}, "ground_state": {"method": "r²SCAN", "program": "dft", "energy_above_hull_meV_per_atom": 104, "magnetic_order": "none"}, "notes_on_the_results": {"notes": ["By Löwdin's projections, Sb's p orbital along the axis of Vzz holds 1.27 electrons, and the two across it 1.14 each on average. These counts move charge from anions to cations, so they compare only between sites with like neighbours, and to about 0.03 electron. In our tests an imbalance of under 0.2 electron followed the gradient poorly.", "At Ta1, Ta2, Ge and C, a coarser mesh of k-points may change the gradient by up to a quarter, or by 0.04 × 10²¹ V/m² where it is small.", "At C the asymmetry comes out as 0.00. Only Vzz is given as a value, and it shows only that the gradient is near zero, since in a metal so small a one may be mostly the k-mesh's noise."]}, "run_times": {"this_property": ["r²SCAN single point with electric field gradients (8 atoms, 4,375 k-points): 20 s on 16 vCPUs (Intel Xeon).", "r²SCAN single point with electric field gradients (8 atoms, 1,805 k-points): 36 s on 4 vCPUs (Intel Xeon).", "r²SCAN single point (8 atoms, 900 k-points): 38 s on 4 vCPUs (Intel Xeon).", "Together these used 10 vCPU-minutes."]}}